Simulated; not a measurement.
{"formula": "AgTaS2", "space_group": "P6_3/mmc", "property": "electric field gradients and quadrupole couplings", "method": {"name": "r²SCAN", "program": "dft", "known_error": "In our tests on 74 crystals, 83 quadrupole couplings of various elements lay typically 10% from the measured ones, and within 25% four times in five, though small ones can be far off."}, "notes": ["The gradients are for atoms at rest. Vzz is the tensor's principal value of largest size. A coupling is the size of eQVzz/h, for the isotope's tabulated quadrupole moment Q (Stone, IAEA, INDC(NDS)-0833, 2021).", "Spin–orbit coupling is left out, which can move the gradients at and beside Ta. In our tests it moved some heavy elements' by next to nothing, and Bi's in Bi₂Se₃ by over half.", "The remaining notes are on the crystal's structure and ground state.", "r²SCAN puts Cu's and Ag's filled d levels too high, so such a compound's gap is typically 0.6 to 1.1 eV too narrow, and can close."], "caution": "Some of these results are doubtful; see the notes after them.", "values": {"sites": {"Ag": {"Vzz_1e21_V_per_m2": -18.1, "asymmetry": 0.0}, "Ta": {"Vzz_1e21_V_per_m2": -11.0, "asymmetry": 0.0, "isotope": "181Ta", "quadrupole_coupling_size_MHz": 843, "highest_NQR_line_MHz": 181}, "S": {"Vzz_1e21_V_per_m2": 4.24, "asymmetry": 0.0, "Vzz_axis": "along c (towards a neighbouring Ag)", "isotope": "33S", "quadrupole_coupling_size_MHz": 7.11, "highest_NQR_line_MHz": 3.56}}}, "structure": {"cell": {"a": 3.325, "c": 15.797}, "sites": [["Ag", "2a", 0, 0, 0], ["Ta", "2c", "1/3", "2/3", 0.25], ["S", "4e", 0, 0, 0.152]], "relaxed_in": "r²SCAN", "starting_structure": "a calculated one, made by putting other elements into a structure from the Materials Project or the Crystallography Open Database and relaxing it with the learned potential PET-OMat"}, "ground_state": {"method": "r²SCAN", "program": "dft", "energy_above_hull_meV_per_atom": 18, "magnetic_order": "none"}, "notes_on_the_results": {"notes": ["By Löwdin's projections, S's p orbital along the axis of Vzz holds 1.52 electrons, and the two across it 1.53 each on average. These counts move charge from anions to cations, so they compare only between sites with like neighbours, and to about 0.03 electron. In our tests an imbalance of under 0.2 electron followed the gradient poorly.", "At Ag and Ta, a coarser mesh of k-points may change the gradient by up to a quarter, or by 0.04 × 10²¹ V/m² where it is small."]}, "run_times": {"this_property": ["r²SCAN single point with electric field gradients (8 atoms, 3,750 k-points): 10 s on 16 vCPUs (AMD EPYC).", "r²SCAN single point with electric field gradients (8 atoms, 1,444 k-points): 17 s on 4 vCPUs (AMD EPYC).", "r²SCAN single point (8 atoms, 900 k-points): 16 s on 4 vCPUs (AMD EPYC).", "Together these used 4.9 vCPU-minutes."]}}